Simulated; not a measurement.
{"step": "ZrCpCl3* + H* → ZrCl3* + CpH*", "abbreviations": {"CpH": "cyclopentadiene, C5H6", "Cp": "cyclopentadienyl, C5H5"}, "face": "ZrSi₂(021)", "about": "Part of a network of reactions for the thermal atomic layer deposition of ZrSi2 on itself. The slab was cut from the crystal at rev-vdW-DF2's lattice (a = 3.698, b = 14.789, c = 3.674 Å), and is 8.9 Å thick, with its lowest 56% of atoms held and Si outermost. In rev-vdW-DF2 it had the lowest surface energy, by only 2.8%, of 36 endings of 9 low-index faces that aren't polar, each in its smallest cell, at chemical potentials midway between those of the film's equilibria with its two neighbouring solids. In rev-vdW-DF2's tests of this slab with Cl, CO and an adatom, a finer k-mesh than the energies' moved an energy of adsorption by up to 0.02 eV (1.3%), a wider cell (where the site was the same) by 0.03 eV (2.3%), and more held layers by 0.10 eV (7.1%), where the percentages are of those energies' mean size. By rev-vdW-DF2's static energies this ending would take up more Si even at the film's Si-poor limit, so a lone fragment here binds to a face that would probably be partly covered.", "method": "Plane-wave PAW DFT in our DFT code. rev-vdW-DF2 made the structures and vibrations, from starts that learned potentials proposed, and r²SCAN+rVV10, optB88-vdW and RPBE are single points on those structures. optB88-vdW is close kin to rev-vdW-DF2, so their agreement shows little, and RPBE has no dispersion, so it binds large fragments too weakly. A star marks what is adsorbed. Each fragment is alone in its cell on a clean face, where a film that grows is crowded and rough. Energies are electronic, with no zero-point energy unless they say so. The slab is Zr18Si36, with its lowest 30 atoms held, in a cell of 0.92 nm² by 27.5 Å, with a dipole correction. Its k-mesh is 2×2 shifted for structures and 3×3 for energies, which are extrapolated from a Gaussian smearing of 0.2 eV. Each energy had a search for lower electronic states. rev-vdW-DF2's also tested for a magnet, and the other methods have spin only where it found one. Wavenumbers are with the slab held still, so by the reduced mass the stretch of a bond to one of its atoms is too low, by up to about half where that atom is much the lighter. Reactants and products are each at their lowest found, and apart, from runs that aren't among those timed here. For a metal complex that any cycle doses, a whole silane, H2, O2, O3 and N2O, that is only among the forms in which it lands from the gas. Atoms count as bonded within 1.22 times the sum of their covalent radii plus 0.1 Å, and hollows of different stacking aren't told apart.", "search": "The learned potential PET-MAD began 64 scans, and refined the lowest, which it also tried at 24 other places. Another learned potential climbed from 32 copies of the lowest tops. DFT tried 1 of the lowest paths, and a lower one may exist. Moves between sites and conformers are taken to be faster than the step. One calculator jumped between all these structures, which is the likely cause of any warning on its trajectory's energy.", "known_errors": ["Against 15 barriers of small molecules on Ru, Rh, Ir and NiAl, derived from measurements (three are those of functionals that match molecular beams, one of them RPBE), the mean absolute error was 0.41 eV (46% of the mean size) in rev-vdW-DF2, 0.50 (55%) in r²SCAN+rVV10, 0.35 (39%) in optB88-vdW and 0.16 (18%) in RPBE. On average rev-vdW-DF2 put the 7 from the gas 0.56 eV (77%) too low, the 5 splittings on the surface 0.29 eV (31%) too low and the 3 recombinations 0.28 eV (22%) too high. In rev-vdW-DF2, 29 differences between them of over 0.2 eV (0.87 on average) were 58% off, and 86% had the right sign. So rev-vdW-DF2 missed our pass mark (0.2 eV and 25%, with differences under 50% off and 85% right in sign). RPBE met it. Trends between faces are barely tested. No measured case had a halogen, a precursor or a large ligand, or was on Mo or a silicide.", "In all 26 whole reactions that were checked against tabulated enthalpies (of metal halides, carbonyls and RuO₄), all four methods put the way from the gaseous precursor to the film too far uphill, by a mean 1.6 to 1.9 eV a molecule (47% to 57% of the mean size). Their spread doesn't show this error, and how it's shared among the steps is unknown.", "A random 162 steps were searched again on PET-MAD alone, about three times as hard and from another seed. In rev-vdW-DF2 its top was over 0.1 eV lower (about 14% of a typical barrier) in 24, and that much higher in 11. Only 10 of the lower ones were converged saddles that lead to the products, and those were at most 0.5 eV lower.", "As a test of the program alone, VASP made r²SCAN+rVV10 single points on the same structures for 1099 steps of smaller fragments without spin. Its barriers differed from our DFT code's by a mean 0.004 eV (0.6% of their mean size), and by at most 0.03."], "outcome": "The top is a saddle that was converged on DFT's forces, with a negative curvature along its mode. DFT relaxations from its two sides gave the structures before and after it. Those could stop at 0.05 eV/Å, so either may be a shelf and no true minimum. It's the highest point of a path of several stages, not all of which DFT followed.", "top_above_the_reactants_eV": {"rev-vdW-DF2": 2.22, "r²SCAN+rVV10": 2.32, "optB88-vdW": 2.2, "RPBE": 2.15, "range": "0.17 eV, 8% of their mean size (0.12 eV without RPBE)"}, "reaction_energy_eV": {"rev-vdW-DF2": 0.08, "r²SCAN+rVV10": 0.0, "optB88-vdW": 0.2, "RPBE": 0.36, "range": "0.36 eV, 225% of their mean size (0.20 eV without RPBE)", "signs": "too near zero to tell"}, "rates": {"about": "By transition-state theory, at kT/h over the highest in free energy of the top and the two sides, with no tunnelling, diffusion or count of equivalent paths. Where two fragments meet, a constant is per site, and is to be multiplied by both coverages. The adsorbate's atoms vibrate harmonically on a rigid slab, with imaginary modes and those under 50 cm⁻¹ raised to that, which understates the entropy of what is loosely bound.", "°C": [200, 300, 400], "forward": {"rev-vdW-DF2_zero_point_change_to_the_top_eV": -0.11, "rev-vdW-DF2_prefactor_over_the_top_at_300_°C_per_s": "4.7e+13", "log10_rate_constant_per_s": {"rev-vdW-DF2": [-8.9, -4.9, -2.0], "r²SCAN+rVV10": [-10.0, -5.8, -2.9], "optB88-vdW": [-8.7, -4.8, -1.9], "RPBE": [-8.1, -4.3, -1.5], "range": [1.9, 1.5, 1.4], "range_without_RPBE": [1.3, 1.0, 1.0]}}, "backward": {"rev-vdW-DF2_zero_point_change_to_the_top_eV": -0.16, "rev-vdW-DF2_prefactor_over_the_top_at_300_°C_per_s": "1.9e+14", "log10_rate_constant_per_s": {"rev-vdW-DF2": [-6.8, -3.0, -0.4], "r²SCAN+rVV10": [-8.8, -4.7, -1.8], "optB88-vdW": [-5.5, -1.9, 0.6], "RPBE": [-3.1, 0.0, 2.2], "range": [5.7, 4.7, 4.0], "range_without_RPBE": [3.3, 2.8, 2.4]}}}, "in_rev-vdW-DF2": {"apart": {"ZrCpCl3*": "Zr to 2 Si and 2 Zr; Cl to 1 Zr (×2)", "H*": "H to 1 Si and 1 Zr", "ZrCl3*": "Zr to 3 Si and 3 Zr; Cl to 1 Zr (×2)", "CpH*": "C to 1 Si (×2)"}, "along_the_path": {"before": {"eV_against_the_top_on_the_structures_mesh": -1.59, "parting_Zr1–C2_Å": 2.52, "forming_C10–H15_Å": 2.83, "bonded": "Zr to 2 Si; Cl to 1 Zr (×2); H to 1 Si and 1 Zr"}, "top": {"eV_against_the_top_on_the_structures_mesh": 0.0, "parting_Zr1–C2_Å": 2.43, "forming_C10–H15_Å": 1.51, "bonded": "Zr to 2 Si and 2 Zr; Cl to 1 Zr (×2); H to 1 Si"}, "after": {"eV_against_the_top_on_the_structures_mesh": -0.53, "parting_Zr1–C2_Å": 2.83, "forming_C10–H15_Å": 1.11, "bonded": "Zr to 2 Si and 2 Zr; Cl to 1 Zr (×2)"}}, "at_the_top": {"bonds_to_the_slab_Å": {"Zr1–Si(s)": [2.85, 2.87], "Zr1–Zr(s)": [3.6, 3.62], "Cl12–Zr(s)": [2.91], "Cl13–Zr(s)": [2.9], "H15–Si(s)": [1.87]}, "own_bonds_Å": {"Zr1–C2": 2.43, "C2–C4": 1.4, "C4–C6": 1.43, "C6–C8": 1.38, "Zr1–C10": 2.74, "C2–C10": 1.47, "C8–C10": 1.46, "Zr1–Cl12": 2.42, "Zr1–Cl13": 2.46, "Zr1–Cl14": 2.4, "Zr1–H15": 2.22}, "bader_charge_e": -0.29, "bader_charges_e": {"Zr1": 1.99, "C2": -0.25, "C4": -0.05, "C6": -0.02, "C8": -0.04, "C10": -0.16, "Cl12": -0.65, "Cl13": -0.66, "Cl14": -0.61}, "work_function_eV": {"clean": 4.95, "with_it": 4.58}, "d_band_centre_of_the_bonded_atoms_when_clean_eV": 1.29, "largest_move_of_a_slab_atom_Å": 0.21, "wavenumbers_cm-1": "949i 39 45 55 63 67 80 88 99 110 121 136 154 159 168 279 289 317 333 556 587 709 719 792 810 823 853 910 965 987 1016 1051 1061 1100 1182 1245 1293 1363 1390 1480 3046 3094 3108 3125 3139", "structure_Å": "Zr1 0.00 0.00 1.88; C2 -1.41 0.65 3.75; H3 -1.56 -0.38 4.09; C4 -0.68 1.63 4.43; H5 0.06 1.44 5.21; C6 -1.07 2.91 3.94; H7 -0.64 3.87 4.26; C8 -2.02 2.75 2.95; H9 -2.46 3.54 2.35; C10 -2.24 1.33 2.74; H11 -3.21 0.91 2.45; Cl12 1.17 2.11 1.63; Cl13 -1.62 -1.83 1.59; Cl14 1.52 -1.22 3.28; H15 -1.79 1.18 1.31; Zr(s) -0.72 -1.82 -1.17; Zr(s) 1.39 1.33 -1.17; Si(s) -1.35 0.90 -0.49; Si(s) 1.82 -1.24 0.08"}}, "run_times": ["a search for a fragment's poses with the learned potential PET-MAD (68 atoms): 1,112 s on 16 vCPUs (Intel Xeon).", "a search for a step's saddles with the learned potential PET-MAD (69 atoms): 2,344 s on 16 vCPUs (AMD EPYC).", "rev-vdW-DF2 search for a saddle and its ends in our DFT code, with the learned potential PET-MAD choosing the steps (69 atoms): 376 s on 16 vCPUs (AMD EPYC).", "rev-vdW-DF2 relaxation of a slab in our DFT code (54 atoms): 18 s on 16 vCPUs (AMD EPYC).", "rev-vdW-DF2 single point on a slab in our DFT code, with a search for lower electronic states, 3 runs (54 to 69 atoms): 10 to 482 s each on 16 vCPUs (AMD EPYC, Intel Xeon).", "r²SCAN+rVV10 single point on a slab in our DFT code, with a search for lower electronic states, 2 runs (54 to 69 atoms): 78 to 227 s each on 16 vCPUs (AMD EPYC, Intel Xeon).", "optB88-vdW single point on a slab in our DFT code, with a search for lower electronic states, 2 runs (54 to 69 atoms): 42 to 75 s each on 16 vCPUs (Intel Xeon).", "RPBE single point on a slab in our DFT code, with a search for lower electronic states, 2 runs (54 to 69 atoms): 21 to 42 s each on 16 vCPUs (AMD EPYC, Intel Xeon).", "searches for saddles and their ends with a learned potential, and not DFT (69 atoms): 30 s on one shared H100.", "rev-vdW-DF2 force constants of an adsorbate by finite differences in our DFT code, 3 runs (69 atoms): 311 to 450 s each on 16 vCPUs (AMD EPYC)."]}